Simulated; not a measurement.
{"series": "Core levels of the products of the adsorption of compounds of S on bare CoSi₂(111), ending in a Si–Co–Si trilayer", "what_changes": "the ligands", "about": "These values are gathered from the members' own records, and the series may have further members that aren't given here. A pair of members is compared in the methods that have both. The methods disagree on it if two put it in opposite orders, each by more than any stated margin, and it's otherwise too close to tell if one is within that margin. Signs are counted likewise. A percentage is null where the mean size is within the margin. Agreement between methods doesn't show that they're right.", "quantities": [{"quantity": "shift of the named atom's line from the free molecule's, in eV", "methods_and_checks": ["Plane-wave PAW DFT in VASP 6.6.1, as the difference of total energies with and without a core hole, corrected on a surface for the hole's periodic images. Each functional takes the same structure, which r²SCAN+rVV10 in our DFT code relaxed, mostly from a learned potential's proposal. Each element's binding energies are tied to one measured line, so the functionals' agreement on their size shows little, and it's their changes between members that test them. The runs have a frozen core, and on our test molecules r²SCAN's 2p shifts of Al, Si, P and S were on average 6 to 7% larger than all-electron PySCF's, by up to 0.6 eV, and some metals' were off by as large a share or more. A small shift whose initial- and final-state parts nearly cancel can be off by a larger one. A member with unlike atoms of an element gives the sort that its note names. Unless the quantity names an element, that atom can be of another element from one member to the next, as the one that binds comes first. Outside metals each face has its own zero, its vacuum level, so a change of binding energy between faces includes that of their potentials, and spectra wouldn't show it as it stands. Members can differ in their site and coverage, and their own records have the known errors."], "members": [{"member": "SOCl2", "note": "2p3/2 of Cl, bonded to Si and Co of the surface; counted from free SOCl2's Cl bonded to S; its sort is unchecked against measurements", "r²SCAN": -2.39, "RPBE": -2.49, "PBEsol": -2.4}, {"member": "SF4", "note": "2p3/2 of S in FS, bonded to F, and to Si and Co of the surface; counted from free SF4's S bonded to 4 F; its sort is unchecked against measurements", "r²SCAN": -8.97, "RPBE": -8.82, "PBEsol": -8.68}, {"member": "SF6", "note": "2p3/2 of S in F3S, bonded to 3 F, and to Co of the surface; counted from free SF6's S bonded to 6 F; its sort is unchecked against measurements", "r²SCAN": -7.28, "RPBE": -7.18, "PBEsol": -7.06}], "agreement": {"margin": 0.1, "all methods": {"on_each_member's_sign": {"agree": 3, "disagree": 0}, "on_each_pair's_order": {"agree": 3, "disagree": 0}}, "RPBE against r²SCAN": {"on_each_member's_sign": {"agree": 3, "disagree": 0}, "on_each_pair's_order": {"agree": 3, "disagree": 0}, "mean_difference": 0.05, "mean_absolute_difference_as_percent_of_the_mean_size": 1.9, "mean_absolute_difference_in_changes_between_members_as_percent_of_their_mean_size": 3.8}, "PBEsol against r²SCAN": {"on_each_member's_sign": {"agree": 3, "disagree": 0}, "on_each_pair's_order": {"agree": 3, "disagree": 0}, "mean_difference": 0.167, "mean_absolute_difference_as_percent_of_the_mean_size": 2.8, "mean_absolute_difference_in_changes_between_members_as_percent_of_their_mean_size": 4.6}}}, {"quantity": "S 2p3/2 binding energy from the Fermi level, in eV", "methods_and_checks": ["Plane-wave PAW DFT in VASP 6.6.1, as the difference of total energies with and without a core hole, corrected on a surface for the hole's periodic images. Each functional takes the same structure, which r²SCAN+rVV10 in our DFT code relaxed, mostly from a learned potential's proposal. Each element's binding energies are tied to one measured line, so the functionals' agreement on their size shows little, and it's their changes between members that test them. The runs have a frozen core, and on our test molecules r²SCAN's 2p shifts of Al, Si, P and S were on average 6 to 7% larger than all-electron PySCF's, by up to 0.6 eV, and some metals' were off by as large a share or more. A small shift whose initial- and final-state parts nearly cancel can be off by a larger one. A member with unlike atoms of an element gives the sort that its note names. Unless the quantity names an element, that atom can be of another element from one member to the next, as the one that binds comes first. Outside metals each face has its own zero, its vacuum level, so a change of binding energy between faces includes that of their potentials, and spectra wouldn't show it as it stands. Members can differ in their site and coverage, and their own records have the known errors."], "members": [{"member": "SOCl2", "note": "2p3/2 of S in OS, bonded to O, and to Co and Si of the surface; its sort is unchecked against measurements", "r²SCAN": 163.0, "RPBE": 163.01, "PBEsol": 163.08}, {"member": "SF4", "note": "2p3/2 of S in FS, bonded to F, and to Si and Co of the surface; its sort is unchecked against measurements", "r²SCAN": 163.14, "RPBE": 163.12, "PBEsol": 163.17}, {"member": "SF6", "note": "2p3/2 of S in F3S, bonded to 3 F, and to Co of the surface; its sort is unchecked against measurements", "r²SCAN": 167.51, "RPBE": 167.32, "PBEsol": 167.32}], "agreement": {"margin": 0.1, "all methods": {"on_each_member's_sign": {"agree": 3, "disagree": 0}, "on_each_pair's_order": {"agree": 2, "disagree": 0, "too_close_to_tell": 1}}, "RPBE against r²SCAN": {"on_each_member's_sign": {"agree": 3, "disagree": 0}, "on_each_pair's_order": {"agree": 3, "disagree": 0}, "mean_difference": -0.0667, "mean_absolute_difference_as_percent_of_the_mean_size": 0.0, "mean_absolute_difference_in_changes_between_members_as_percent_of_their_mean_size": 4.4}, "PBEsol against r²SCAN": {"on_each_member's_sign": {"agree": 3, "disagree": 0}, "on_each_pair's_order": {"agree": 2, "disagree": 0, "too_close_to_tell": 1}, "mean_difference": -0.0267, "mean_absolute_difference_as_percent_of_the_mean_size": 0.1, "mean_absolute_difference_in_changes_between_members_as_percent_of_their_mean_size": 6.0}}}, {"quantity": "shift from the substrate's own line, of a surface atom that the species has changed, in eV", "methods_and_checks": ["Plane-wave PAW DFT in VASP 6.6.1, as the difference of total energies with and without a core hole, corrected on a surface for the hole's periodic images. Each functional takes the same structure, which r²SCAN+rVV10 in our DFT code relaxed, mostly from a learned potential's proposal. Each element's binding energies are tied to one measured line, so the functionals' agreement on their size shows little, and it's their changes between members that test them. The runs have a frozen core, and on our test molecules r²SCAN's 2p shifts of Al, Si, P and S were on average 6 to 7% larger than all-electron PySCF's, by up to 0.6 eV, and some metals' were off by as large a share or more. A small shift whose initial- and final-state parts nearly cancel can be off by a larger one. A member with unlike atoms of an element gives the sort that its note names. Unless the quantity names an element, that atom can be of another element from one member to the next, as the one that binds comes first. Outside metals each face has its own zero, its vacuum level, so a change of binding energy between faces includes that of their potentials, and spectra wouldn't show it as it stands. Members can differ in their site and coverage, and their own records have the known errors."], "members": [{"member": "SOCl2", "note": "2p3/2 of surface Co bonded to 7 Si, and to S of the species; its sort is unchecked against measurements", "r²SCAN": 0.0, "RPBE": 0.0, "PBEsol": 0.0}, {"member": "SF4", "note": "2p3/2 of surface Co bonded to 7 Si, and to S of the species; its sort is unchecked against measurements", "r²SCAN": 0.15, "RPBE": 0.12, "PBEsol": 0.13}, {"member": "SF6", "note": "2p3/2 of surface Co bonded to 6 Si, and to S of the species; its sort is unchecked against measurements", "r²SCAN": 0.87, "RPBE": 0.79, "PBEsol": 0.78}], "agreement": {"margin": 0.1, "all methods": {"on_each_member's_sign": {"agree": 2, "disagree": 0, "too_close_to_tell": 1}, "on_each_pair's_order": {"agree": 3, "disagree": 0}}, "RPBE against r²SCAN": {"on_each_member's_sign": {"agree": 2, "disagree": 0, "too_close_to_tell": 1}, "on_each_pair's_order": {"agree": 3, "disagree": 0}, "mean_difference": -0.0367, "mean_absolute_difference_as_percent_of_the_mean_size": 10.8, "mean_absolute_difference_in_changes_between_members_as_percent_of_their_mean_size": 9.2}, "PBEsol against r²SCAN": {"on_each_member's_sign": {"agree": 2, "disagree": 0, "too_close_to_tell": 1}, "on_each_pair's_order": {"agree": 3, "disagree": 0}, "mean_difference": -0.0367, "mean_absolute_difference_as_percent_of_the_mean_size": 10.8, "mean_absolute_difference_in_changes_between_members_as_percent_of_their_mean_size": 10.3}}}, {"quantity": "F 1s binding energy from the Fermi level, in eV", "methods_and_checks": ["Plane-wave PAW DFT in VASP 6.6.1, as the difference of total energies with and without a core hole, corrected on a surface for the hole's periodic images. Each functional takes the same structure, which r²SCAN+rVV10 in our DFT code relaxed, mostly from a learned potential's proposal. Each element's binding energies are tied to one measured line, so the functionals' agreement on their size shows little, and it's their changes between members that test them. The runs have a frozen core, and on our test molecules r²SCAN's 2p shifts of Al, Si, P and S were on average 6 to 7% larger than all-electron PySCF's, by up to 0.6 eV, and some metals' were off by as large a share or more. A small shift whose initial- and final-state parts nearly cancel can be off by a larger one. A member with unlike atoms of an element gives the sort that its note names. Unless the quantity names an element, that atom can be of another element from one member to the next, as the one that binds comes first. Outside metals each face has its own zero, its vacuum level, so a change of binding energy between faces includes that of their potentials, and spectra wouldn't show it as it stands. Members can differ in their site and coverage, and their own records have the known errors."], "members": [{"member": "SF4", "note": "1s of F, bonded to Si of the surface; its sort is unchecked against measurements", "r²SCAN": 684.81, "RPBE": 684.81, "PBEsol": 684.86}, {"member": "SF6", "note": "1s of F, bonded to Si of the surface; its sort is unchecked against measurements", "r²SCAN": 684.74, "RPBE": 684.7, "PBEsol": 684.79}], "agreement": {"margin": 0.1, "all methods": {"on_each_member's_sign": {"agree": 2, "disagree": 0}, "on_each_pair's_order": {"agree": 0, "disagree": 0, "too_close_to_tell": 1}}, "RPBE against r²SCAN": {"on_each_member's_sign": {"agree": 2, "disagree": 0}, "on_each_pair's_order": {"agree": 0, "disagree": 0, "too_close_to_tell": 1}, "mean_difference": -0.02, "mean_absolute_difference_as_percent_of_the_mean_size": 0.0, "mean_absolute_difference_in_changes_between_members_as_percent_of_their_mean_size": null}, "PBEsol against r²SCAN": {"on_each_member's_sign": {"agree": 2, "disagree": 0}, "on_each_pair's_order": {"agree": 0, "disagree": 0, "too_close_to_tell": 1}, "mean_difference": 0.05, "mean_absolute_difference_as_percent_of_the_mean_size": 0.0, "mean_absolute_difference_in_changes_between_members_as_percent_of_their_mean_size": null}}}]}